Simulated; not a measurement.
{"formula": "Ag3Au4Zn4", "space_group": "P-1", "property": "Bader charges", "method": {"name": "r²SCAN, with Bader's analysis of the density", "program": "our DFT code", "known_error": "In our tests on over 100 crystals, our DFT code's and VASP's mean charges of an element differed by 0.01 e in the median, and by about 0.3 e at most, in perchlorates, where our DFT code's match a calculation with all the electrons."}, "notes": ["Sites are numbered by element in the order of the structure's list, and are given only where an element's atoms differ by 0.05 e or more.", "A Bader charge is not an oxidation state: in a salt it's usually smaller, and in an alloy it also counts how the atoms share the space.", "Our own script averages the atoms' charges, and gives any maximum of the density on a bond between two like atoms of a non-metal or metalloid to those atoms.", "Electrons between the atoms, as in an electride, count as an atom's unless the density has a maximum there.", "The values leave out spin–orbit coupling."], "structure": {"cell": {"a": 5.046, "b": 5.034, "c": 7.245, "alpha": 78.64, "beta": 86.55, "gamma": 84.39}, "sites": [["Ag", "1a", 0, 0, 0], ["Ag", "2i", 0.0662, 0.4276, 0.2], ["Au", "2i", 0.2153, 0.8623, 0.4166], ["Au", "2i", 0.4568, 0.2902, 0.8901], ["Zn", "2i", 0.2663, 0.3341, 0.5505], ["Zn", "2i", 0.4044, 0.8252, 0.7582]], "relaxed_in": "r²SCAN", "starting_structure": "a calculated one from the Alexandria database"}, "values": {"mean_charges_e": {"Ag": 0.06, "Au": -0.55, "Zn": 0.51}, "charges_of_unlike_sites_e": {"Ag1": 0.09, "Ag2": 0.04, "Au1": -0.61, "Au2": -0.49}, "mean_basin_volumes_Å3": {"Ag": 16.9, "Au": 20.1, "Zn": 12.1}}, "ground_state": {"method": "r²SCAN", "program": "our DFT code", "energy_above_hull_meV_per_atom": 32, "magnetic_order": "none"}, "run_times": {"this_property": ["Our DFT code, r²SCAN single point with Bader charges (11 atoms, 540 k-points): 37 s on 16 vCPUs (AMD EPYC)."]}}